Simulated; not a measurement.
{"formula": "Ca2Pt4Ga3As", "space_group": "P-4m2", "property": "relaxed structure and formation energy", "method": {"name": "r²SCAN", "program": "our DFT code", "known_error": "On alloys and other crystals with few anions or none in our tests, it missed measured formation enthalpies by 0.05 eV per atom and volumes by 1.5% on average. Its competing phases and elements may have used any of our builds. Put on one zero, their energies agreed within 0.13 meV per atom in nine of ten, but about one magnetic run in fifty ended in another state."}, "notes": ["The values with spin–orbit coupling rest on a further run, with no atom moved. All the others leave it out. In our tests on six compounds, our DFT code and VASP differed by 0.01 eV per atom on average in the coupling's effect on the formation energy.", "The hull is built from a list of measured and predicted phases of these elements, in the same method. Most of those were relaxed by a learned potential and then loosely by DFT, which in a few left the potential's cell as it was.", "In our tests the cohesive energies of 22 transition metals missed by 0.4 eV per atom on average, and a compound carries its elements' errors in proportion.", "The states at the Fermi level are averaged over about 0.1 eV.", "A label such as Pt1 counts that element's sites, in the structure's order.", "Our list of phases has no other structure of this formula, so none was compared."], "values": {"formation_energy_eV_per_atom": -0.905, "energy_above_hull_meV_per_atom": 61, "cohesive_energy_eV_per_atom": 4.73, "band_gap_eV": 0.0, "states_at_fermi_level_per_eV_per_atom": 0.29, "unenhanced_sommerfeld_coefficient_mJ_per_K2_per_mol_of_atoms": 0.69, "density_g_per_cm3": 10.17, "volume_Å3_per_atom": 18.69, "magnetic_order": "none", "formation_energy_with_spin_orbit_eV_per_atom": -0.883, "band_gap_with_spin_orbit_eV": 0.0, "states_at_fermi_level_with_spin_orbit_per_eV_per_atom": 0.3, "dimensions_of_bonding": 3, "is_polar": false, "nearest_neighbours_Å": {"Pt–Ga": 2.46, "Pt–As": 2.53, "Ca–Pt": 3.2}, "neighbours": {"Ca": "8 Pt (4 at 3.20 and 4 at 3.41 Å), 6 Ga (4 at 3.24 and 2 at 3.34 Å) and 2 As at 3.34 Å", "Pt1 and Pt2": "4 Ga at 2.53 Å, 4 Pt at 2.97 Å and 4 Ca at 3.41 Å [distorted cuboctahedron]", "Pt3": "3 Ga (1 at 2.46 and 2 at 2.53 Å), 2 As at 2.53 Å and 4 Ca at 3.20 Å", "Ga1": "4 Pt at 2.53 Å, 4 As at 2.97 Å and 4 Ca at 3.34 Å", "Ga2": "5 Pt (1 at 2.46 and 4 at 2.53 Å) and 4 Ca at 3.24 Å", "As": "4 Pt at 2.53 Å, 4 Ga at 2.97 Å and 4 Ca at 3.34 Å"}, "lowest_mixture_of_other_formulas": [{"formula": "CaPt3Ga2", "space_group": "P6/mmm", "share_of_atoms": 0.6, "formation_energy_eV_per_atom": -0.938, "structure_is_from": "OQMD"}, {"formula": "Ca3GaAs3", "space_group": "Pnma", "share_of_atoms": 0.175, "formation_energy_eV_per_atom": -1.203, "structure_is_from": "the Materials Project"}, {"formula": "PtGa", "space_group": "P6_3/mmc", "share_of_atoms": 0.15, "formation_energy_eV_per_atom": -0.708, "structure_is_from": "Alexandria"}, {"formula": "CaPtAs", "space_group": "I4_1md", "share_of_atoms": 0.075, "formation_energy_eV_per_atom": -1.153, "structure_is_from": "Alexandria"}], "energy_above_that_mixture_meV_per_atom": 61}, "structure": {"cell": {"a": 4.206, "c": 10.565}, "sites": [["Ca", "2g", 0, 0.5, 0.2542], ["Pt", "1a", 0, 0, 0], ["Pt", "1b", 0.5, 0.5, 0], ["Pt", "2g", 0, 0.5, 0.6339], ["Ga", "1c", 0.5, 0.5, 0.5], ["Ga", "2g", 0, 0.5, 0.8664], ["As", "1d", 0, 0, 0.5]], "relaxed_in": "r²SCAN", "before_relaxation": {"source": "a calculated one from the Alexandria database", "space_group": "P-4m2", "cell": {"a": 4.23, "c": 10.733}, "sites": [["Ca", "2g", 0, 0.5, 0.2547], ["Pt", "1a", 0, 0, 0], ["Pt", "1b", 0.5, 0.5, 0], ["Pt", "2g", 0, 0.5, 0.6353], ["Ga", "1c", 0.5, 0.5, 0.5], ["Ga", "2g", 0, 0.5, 0.8659], ["As", "1d", 0, 0, 0.5]]}}, "notes_on_the_results": {"notes": ["DFT reaches this structure both by itself and after a learned potential has taken the relaxation's first steps. No distortion of lower symmetry was looked for, except any that an order of spins or orbitals brings, so the crystal may be unstable against one.", "Through its 4 As, Ga1 shares edges with 4 Ga, and corners with 4 Ga (Ga–As–Ga 180°). That count leaves out Ca and Pt.", "The formation energy is relative to fcc Ca, fcc Pt, α-Ga and black As (not its usual form).", "No lower state came from starting with parallel or opposed spins. The first, coarse run had moments, which died in the relaxation.", "Its electrons could fill whole bands, but these overlap the next by at least 1.98 eV."]}, "run_times": {"relaxation_and_ground_state": ["The learned potential PET-MAD, first guess at the structure, which DFT may not use (10 atoms): 13 s on 4 vCPUs (Intel Xeon).", "Our DFT code, r²SCAN single point, 10 runs (10 atoms): from 12 s (192 k-points, light settings) to 30 s (486 k-points) on 4 vCPUs (Intel Xeon), summing to 3.6 min.", "Our DFT code, r²SCAN single point, 3 runs (20 atoms, spin-polarised, light settings): from 29 s (96 k-points) to 90 s (98 k-points) on 16 vCPUs, summing to 2.9 min.", "Our DFT code, r²SCAN relaxation, 3 runs (10 atoms): from 15 s to 33 s (both of those: 196 k-points, spin-polarised, 8 steps) on 16 vCPUs, summing to 66 s.", "Our DFT code, r²SCAN relaxation, 2 runs (10 atoms): 16 s (72 k-points, 4 steps) and 32 s (100 k-points, 9 steps) on 4 vCPUs (Intel Xeon).", "Our DFT code, r²SCAN single point with band energies (10 atoms, 256 k-points, bands at 126 k-points): 10 s on 16 vCPUs (AMD EPYC).", "Our DFT code, r²SCAN single point with density of states (10 atoms, 147 k-points, 1,176-point k-mesh for the density of states): 50 s on 4 vCPUs (Intel Xeon).", "Our DFT code, r²SCAN+SOC single point with density of states (10 atoms, 147 k-points, 1,176-point k-mesh for the density of states): 25 s on 16 vCPUs (AMD EPYC).", "Together these used 95 vCPU-minutes."]}}